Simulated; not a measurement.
{"formula": "Rb2PtH4", "space_group": "P4_2/mnm", "property": "Seebeck coefficient against doping and temperature", "of": {"carriers": "electrons"}, "method": {"name": "Boltzmann equation at a constant relaxation time, on HSE06's bands with spin–orbit coupling, as our own script fitted them to its levels and r²SCAN's", "program": "The DFT code and BoltzTraP2 26.3.1", "known_error": "In our only tests with gaps over 1 eV in r²SCAN, on three oxides and TiCoSb, whose gaps reach 2.2 eV, it fell short of all 14 measured coefficients, typically by a third. Our checks add no k-points between the lines that a note describes, so a value can occasionally be off by several times what they show, above all where many bands cross near an edge, as in a supercell."}, "notes": ["Each mass is that of one parabolic band with as many electrons and the same conductivity or Seebeck coefficient.", "The values without an axis are for grains of all orientations side by side.", "While one sign of carrier conducts, the coefficient depends on how the relaxation time changes with energy, and not on its length. The second set of values has scattering in proportion to the density of states, which in doped crystals missed measurements by more, nearly always falling short, and sometimes had the wrong sign.", "The highest power factor is sought among the dopings of 10¹⁷ to 10²¹ per cm³ that give the coefficient the carriers' own sign, and leave the Fermi level within 0.5 eV of the gap.", "Doping only moves the Fermi level in the static crystal's bands, which is crude at 10²¹ per cm³. Phonon drag and polarons are left out, and whether the crystal can be so doped or so heated isn't calculated.", "The remaining notes are on the crystal's structure and ground state.", "The gap in r²SCAN is typically 20 to 30% too narrow, by our tests.", "With spin–orbit coupling a gap in r²SCAN is usually too narrow, so it needn't be nearer the real one than the gap without."], "structure": {"cell": {"a": 5.866, "c": 8.422}, "sites": [["Rb", "4d", 0, 0.5, 0.25], ["Pt", "2a", 0, 0, 0], ["H", "4e", 0, 0, 0.1957], ["H", "4f", 0.1988, 0.1988, 0]], "relaxed_in": "r²SCAN", "starting_structure": "a calculated one from the Materials Project"}, "values": {"net_doping_per_cm3": [1e+18, 1e+19, 1e+20, 1e+21], "seebeck_coefficient_microvolt_per_K": {"300 K": [-669, -471, -276, -94], "600 K": [-738, -540, -342, -148], "900 K": [-772, -574, -376, -178]}, "seebeck_coefficient_with_scattering_by_density_of_states_microvolt_per_K": {"300 K": [-618, -420, -233, -88], "600 K": [-716, -518, -321, -138], "900 K": [-759, -560, -363, -170]}, "seebeck_coefficient_by_axis_microvolt_per_K": {"a": {"300 K": [-676, -478, -282, -98], "600 K": [-742, -543, -345, -150], "900 K": [-773, -574, -376, -177]}, "c": {"300 K": [-642, -444, -249, -75], "600 K": [-719, -520, -323, -138], "900 K": [-769, -571, -373, -185]}}, "conductivity_over_relaxation_time_1e18_per_ohm_m_s": {"300 K": [0.019, 0.19, 1.9, 17], "600 K": [0.016, 0.16, 1.6, 15], "900 K": [0.015, 0.15, 1.5, 14]}, "conductivity_over_relaxation_time_by_axis_1e18_per_ohm_m_s": {"a": {"300 K": [0.023, 0.23, 2.3, 21], "600 K": [0.021, 0.21, 2.1, 19], "900 K": [0.019, 0.19, 1.8, 17]}, "c": {"300 K": [0.011, 0.11, 1.1, 7.4], "600 K": [0.0079, 0.079, 0.77, 6.4], "900 K": [0.0067, 0.067, 0.66, 6.0]}}, "fermi_level_above_the_conduction_band_bottom_eV": {"300 K": [-0.14, -0.08, -0.01, 0.08], "600 K": [-0.33, -0.21, -0.09, 0.06], "900 K": [-0.54, -0.36, -0.18, 0.03]}, "conductivity_mass_in_electron_masses": {"300 K": [1.4, 1.4, 1.5, 1.7], "600 K": [1.7, 1.7, 1.7, 1.9], "900 K": [1.9, 1.9, 1.9, 2.1]}, "seebeck_mass_in_electron_masses": {"300 K": [3.9, 3.9, 3.9, 3.4], "600 K": [3.3, 3.3, 3.3, 3.0], "900 K": [2.9, 2.9, 2.9, 2.6]}, "highest_power_factor_over_relaxation_time_1e10_W_per_m_K2_s": {"300 K": 19, "600 K": 34, "900 K": 43}, "doping_at_that_power_factor_per_cm3": {"300 K": 4e+20, "600 K": 7e+20, "900 K": 1e+21}, "seebeck_coefficient_at_that_power_factor_microvolt_per_K": {"300 K": -167, "600 K": -176, "900 K": -182}, "gap_of_these_bands_eV": 4.14}, "ground_state": {"method": "r²SCAN", "program": "dft", "energy_above_hull_meV_per_atom": 0, "magnetic_order": "none"}, "notes_on_the_results": {"notes": ["The bands are r²SCAN's, corrected by a fit to HSE06's own levels at 36 k-points. Near the edges the fit misses a point that is left out of it by about 2 meV, on average.", "The bands have a gap of 4.14 eV, against a gap of 3.30 eV in r²SCAN with spin–orbit coupling.", "Within 0.3 eV of their bottom, the conduction bands have minima at a point near k = (0.32, 0.32, 0.02) (4 valleys) and at A (one valley, shared by 2 bands, 0.01 eV higher). Here k is in the reciprocal axes of the conventional cell. Valleys with a barrier of under 15 meV between them count as one. Where two bands cross, the interpolation can make the crossing look like a valley.", "The sums count the calculated bands' states within 1.2 eV of the band edges, with BoltzTraP2's limit on the Fermi function's argument (fd._FD_XMAX) set to 60. For the second set, our script finds the mean squared velocity at each energy in bins of 0.005 meV, on up to eight randomly shifted k-meshes.", "BoltzTraP2 interpolated the bands from 324 k-points that symmetry leaves distinct, and misses further points near the edges by about 1 meV. The crystal's lattice planes lie up to 8.4 Å apart, so each k-point near a band edge was put on a line of 12 across the zone, at right angles to those planes. As a check, the sums were repeated with lines of half as many, and with a Fourier series that is smoother from one line to the next, each time with other random shifts. That changes the given tables of Seebeck coefficients and conductivities by 3% or less, with a coefficient's size taken as at least 86 μV/K and at most 500."]}, "run_times": {"this_property": ["r²SCAN+SOC single point with band energies, 5 runs (14 atoms, 36 k-points): from 5 s (bands at 3 k-points) to 23 s (bands at 105 k-points) on 16 vCPUs (AMD EPYC), summing to 53 s.", "Gaussian-process model of a hybrid's correction to the bands, 3 runs: 1 s each on 4 vCPUs (AMD EPYC), summing to 3 s.", "HSE06+SOC single point with band energies, 2 runs (14 atoms, 3×3×3 k-mesh, light settings): 59 s (bands at 12 k-points) and 68 s (bands at 18 k-points) on 16 vCPUs (AMD EPYC).", "r²SCAN+SOC single point with band energies, 2 runs (14 atoms, 36 k-points): 61 s (bands at 116 k-points) and 2.0 min (bands at 117 k-points) on 16 vCPUs (Intel Xeon).", "BoltzTraP2, band interpolation and Boltzmann transport, 3 runs (14 atoms, 10 bands): from 14 s (192 irreducible k-points) to 16 s (324 irreducible k-points) on 4 vCPUs (AMD EPYC), summing to 44 s.", "BoltzTraP2, band interpolation and search for valleys (14 atoms, 10 bands, 97 irreducible k-points): 2 s on 4 vCPUs (AMD EPYC).", "Together these used 1.7 vCPU-hours."]}}